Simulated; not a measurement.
{"fragment": "CHC(O)CC(O)O", "formula": "C4HO3", "face": "Ir(100)", "about": "Part of a network of reactions for the thermal atomic layer deposition of Ir on itself. The slab was cut from the crystal at rev-vdW-DF2's lattice (a = 3.859 Å), and is 7.7 Å thick, with its lowest 60% of atoms held. In rev-vdW-DF2 its surface energy is 22% above that of the lowest face that was tried, (111). In rev-vdW-DF2's tests of this slab with Cl, CO and an adatom, a finer k-mesh than the energies' moved an energy of adsorption by up to 0.009 eV (0.5%), a wider cell (where the site was the same) by 0.02 eV (0.9%), and more held layers by 0.06 eV (3.3%), where the percentages are of those energies' mean size. This face is as it was cut. A real clean Ir(100) takes on a denser, nearly hexagonal top layer, which many adsorbates undo, and which wasn't calculated.", "method": "Plane-wave PAW DFT. rev-vdW-DF2 made the structures and vibrations, from starts that learned potentials proposed, and r²SCAN+rVV10, optB88-vdW and RPBE are single points on those structures. optB88-vdW is close kin to rev-vdW-DF2, so their agreement shows little, and RPBE has no dispersion, so it binds large fragments too weakly. A star marks what is adsorbed. Each fragment is alone in its cell on a clean face, where a film that grows is crowded and rough. Energies are electronic, with no zero-point energy unless they say so. The slab is Ir80, with its lowest 48 atoms held, in a cell of 1.19 nm² by 25 Å, with a dipole correction. Its k-mesh is 2×2 shifted for structures and 3×3 shifted for energies, which are extrapolated from a Gaussian smearing of 0.2 eV. Each energy had a search for lower electronic states. rev-vdW-DF2's also tested for a magnet, and the other methods have spin only where it found one. Free molecules and solids were relaxed in rev-vdW-DF2 too, in cells and meshes of their own, and each method has one cutoff for them and the slab. Atoms count as bonded within 1.22 times the sum of their covalent radii plus 0.1 Å, and hollows of different stacking aren't told apart. Wavenumbers are with the slab held still, so by the reduced mass the stretch of a bond to one of its atoms is too low, by up to about half where that atom is much the lighter.", "search": "The learned potential PET-MAD relaxed 112 starts, which were made by docking it at random sites. It then tried 96 changes to the lowest. Another learned potential relaxed 144 more starts. DFT relaxed 3 of the proposed structures.", "known_errors": ["Against 9 binding energies of H, O and small molecules on Ru, Rh and Ir, derived from measurements, the mean absolute error was 0.33 eV (29% of the mean size) in rev-vdW-DF2, 0.49 (43%) in r²SCAN+rVV10, 0.33 (29%) in optB88-vdW and 0.29 (25%) in RPBE. In rev-vdW-DF2, all of them were too strong. RPBE's error is mostly that of NH₃ and two alkanes, which it binds too weakly or not at all. In rev-vdW-DF2, 7 differences between them of over 0.2 eV (0.61 on average) were 25% off, and 100% had the right sign. So rev-vdW-DF2 missed our pass mark (0.2 eV and 25%, with differences under 50% off and 85% right in sign). Trends between faces are barely tested. No measured case had a halogen, a precursor or a large ligand, or was on Mo or a compound.", "A random 75 early fragments were searched again, about three times as hard and from another seed. In rev-vdW-DF2 that found a state over 0.1 eV lower (3% of a mean formation energy) in 6 of them, by at most 0.8 eV. The larger ones among them had had about 50 to 65 starts on PET-MAD, where later ones have 112."], "first_starts_that_became_something_else_on_PET-MAD": {"cyclo[C(C(O)2)C(O)CH]*": 5, "cyclo[C(O)CC(O)CHO]*": 2, "CC(O)CC(O)O* + H*": 2, "OC(O)C(CH)CO*": 1, "others": 1}, "formation_energy_eV": {"reaction": "4 CH4(g) + 3 H2O(g) → CHC(O)CC(O)O* + 10.5 H2(g)", "rev-vdW-DF2": 4.79, "r²SCAN+rVV10": 5.31, "optB88-vdW": 4.7, "RPBE": 6.76, "range": "2.06 eV, 38% of their mean size (0.61 eV without RPBE)", "signs": "agree"}, "in_rev-vdW-DF2": {"bonded": "C to 2 Ir (×2); O to 2 Ir", "bonds_to_the_slab_Å": {"C1–Ir(s)": [2.08, 2.08], "C5–Ir(s)": [2.08, 2.08], "O7–Ir(s)": [2.1, 2.1]}, "own_bonds_Å": {"C1–H2": 1.1, "C1–C3": 1.51, "C3–O4": 1.21, "C3–C5": 1.53, "C5–C6": 1.5, "C6–O7": 1.45, "C6–O8": 1.19}, "bader_charge_e": -1.01, "bader_charges_e": {"C1": -0.28, "H2": 0.08, "C3": 0.99, "O4": -1.01, "C5": -0.27, "C6": 1.41, "O7": -0.9, "O8": -1.03}, "work_function_eV": {"clean": 5.81, "with_it": 6.5}, "d_band_centre_of_the_bonded_atoms_when_clean_eV": -2.02, "largest_move_of_a_slab_atom_Å": 0.1, "wavenumbers_cm-1": "24 56 152 271 296 313 333 352 408 415 470 626 664 665 733 752 824 890 971 1050 1148 1646 1762 2991", "poses_and_their_eV_above_it_on_the_structures_mesh": [["C to 2 Ir (×2); O to 2 Ir", 0.0], ["C to 2 Ir (×2); O to 1 Ir (×2)", 0.41], ["C to 2 Ir (×2); O to 2 Ir", 0.44]], "structure_Å": "C1 0.00 0.00 1.63; H2 0.00 -0.85 2.33; C3 0.01 1.30 2.40; O4 0.02 1.28 3.61; C5 0.00 2.59 1.58; C6 -0.01 3.86 2.37; O7 0.00 5.06 1.57; O8 -0.02 4.00 3.56; Ir(s) -1.36 -0.20 0.07; Ir(s) 1.36 -0.20 0.07; Ir(s) -1.39 2.54 0.04; Ir(s) 1.39 2.54 0.04; Ir(s) -1.44 5.26 0.06; Ir(s) 1.44 5.26 0.06"}, "run_times": ["a search for a fragment's poses with the learned potential PET-MAD (88 atoms): 766 s on 16 vCPUs (Intel Xeon).", "relaxations with a learned potential, and not DFT (88 atoms): 33 s on one shared H100.", "rev-vdW-DF2 relaxation of a slab, 4 runs (80 to 88 atoms): 58 to 225 s each on 16 vCPUs (AMD EPYC, Intel Xeon).", "rev-vdW-DF2 single point on a slab, with a search for lower electronic states, 3 runs (80 to 88 atoms): 29 to 1,475 s each on 16 vCPUs (AMD EPYC, Intel Xeon).", "r²SCAN+rVV10 single point on a slab, with a search for lower electronic states, 2 runs (80 to 88 atoms): 193 to 320 s each on 16 vCPUs (AMD EPYC).", "optB88-vdW single point on a slab, with a search for lower electronic states, 2 runs (80 to 88 atoms): 49 to 92 s each on 16 vCPUs (AMD EPYC).", "RPBE single point on a slab, with a search for lower electronic states, 2 runs (80 to 88 atoms): 56 to 73 s each on 16 vCPUs (AMD EPYC).", "rev-vdW-DF2 force constants of an adsorbate by finite differences in the DFT code, 2 runs (88 atoms): 459 to 627 s each on 16 vCPUs (AMD EPYC)."]}